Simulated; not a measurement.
{"formula": "AgGaO2", "space_group": "Pna2_1", "property": "Pockels effect", "method": {"name": "r²SCAN perturbation theory for χ⁽²⁾, the Raman tensors, the Born charges and the vibrations at Γ, in a clamped cell at 0 K and at low optical frequency", "program": "The DFT code, with our own scripts for combining those by Veithen, Gonze and Ghosez's formula", "known_error": "In our tests on three crystals whose gaps in r²SCAN are under 1.5 eV, CdSe's r was 0.9 times the measured one, GaAs's 1.4 times, and CuCl's had the wrong sign."}, "notes": ["r is in Voigt's notation, with x, y and z along a, b and c. Symmetry gives the entries that aren't listed, and all change sign in the inverted crystal.", "Each largest value is over all polarisations of the light and directions of the field. The field's sense, which isn't given, is the one that makes r positive, and its parts' signs follow that.", "A field E changes the refractive index n by −n³rE/2.", "The remaining notes are on the crystal's structure and ground state.", "A real form can lie above another if it is made at high pressure or temperature. DFT can also misrank two forms, as r²SCAN puts rutile above anatase, and hcp Co above bcc.", "r²SCAN puts Cu's and Ag's filled d levels too high, so such a compound's gap is typically 0.8 to 1.5 eV too narrow, and can close."], "caution": "The crystal's structure or ground state is in some doubt; see the notes after the results.", "structure": {"cell": {"a": 5.531, "b": 7.161, "c": 5.504}, "sites": [["Ag", "4a", 0.0479, 0.1292, 0], ["Ga", "4a", 0.0624, 0.6243, 0.0035], ["O", "4a", 0.0395, 0.5814, 0.3327], ["O", "4a", 0.1173, 0.1669, 0.4267]], "relaxed_in": "r²SCAN", "starting_structure": "a measured one from the Crystallography Open Database"}, "values": {"largest_r_pm_per_V": 16.3, "largest_n3r_pm_per_V": 174, "largest_n3r_over_the_permittivity_along_the_field_pm_per_V": 16.1, "of_the_largest_r": {"light_polarised": "along c", "field": "along c", "electrons_part_pm_per_V": 19.9, "ions_part_pm_per_V": -3.5, "clamped_permittivity_along_the_field": 10.8, "vibrations_that_give_most": [{"frequency_cm-1": 102, "part_pm_per_V": -1.72, "kinetic_energy": "50% on Ga, 36% on Ag and 14% on O"}, {"frequency_cm-1": 264, "part_pm_per_V": -1.32, "kinetic_energy": "82% on O and 14% on Ga"}, {"frequency_cm-1": 450, "part_pm_per_V": -1.07, "kinetic_energy": "86% on O and 14% on Ga"}]}, "r_pm_per_V": {"r33": 16.3, "r23": -3.69, "r42": -1.76, "r13": -0.83, "r51": 0.13}, "electrons_parts_pm_per_V": {"r33": 19.9, "r23": -1.63, "r42": -1.62, "r13": -1.27, "r51": -1.23}, "ions_parts_pm_per_V": {"r33": -3.5, "r23": -2.06, "r42": -0.13, "r13": 0.44, "r51": 1.36}, "refractive_indices_for_light_polarised": {"along a": 2.161, "along b": 2.194, "along c": 2.199}}, "ground_state": {"method": "r²SCAN", "program": "dft", "energy_above_hull_meV_per_atom": 89, "magnetic_order": "none"}, "notes_on_the_results": {"notes": ["The electrons' response keeps r²SCAN's own gap, which is about 0.7 eV on its k-mesh, though a mesh can miss the band edges. The cell is clamped, as above its acoustic resonances, so the part that a piezoelectric strain adds is left out.", "The product n³r is largest for about the same light and field as r.", "The ratio of n³r to the clamped permittivity along the field is largest for about the same light and field as r.", "The remaining notes are on the crystal's structure and ground state.", "The crystal lies 89 meV per atom above another structure of this formula, one from the Materials Project in space group P6_3/mmc."]}, "run_times": {"this_property": ["r²SCAN DFPT Raman tensors and χ⁽²⁾ with their ground state (16 atoms, 4×4×4 k-mesh, 567-point k-mesh for the density and further k-points of its own for the field's response): 22 min on 16 vCPUs (AMD EPYC).", "r²SCAN DFPT Γ-point phonons, permittivity and Born charges with their ground state (16 atoms, 96 k-points, 567-point k-mesh for the density and further k-points of its own for the field's response): 13 s on one H100 GPU.", "Together these used 5.9 vCPU-hours and 13 s of an H100."]}}